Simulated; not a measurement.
{"material": "amorphous Si₇₈Al₂₂ oxynitride with 70% N", "family": "silicate glasses and oxynitrides", "design": {"base": "Si", "second": "Al", "second_percent": 22, "third": null, "third_percent": 0, "fourth": null, "fourth_percent": 0, "nitrogen": 70}, "nominal_atomic_percent": {"Al": 9.17, "N": 40.83, "O": 17.5, "Si": 32.5}, "method": "One cell of this glass, which learned potentials quenched from the melt and DFT then relaxed. One cell's values scatter about the glass's. Springs kept the hot anions from pairing. So fast a quench leaves more disorder than a real glass has, and the composition may really crystallise or unmix. VASP then calculated the cells in r²SCAN+rVV10 at one k-point, without spin. A cell counts as relaxed if no force is over 0.15 eV/Å. A learned potential proposes how the ions follow a strain or a field, and directions in which it slides are pinned. That can leave one cell's modulus a fifth too high. The moduli are Voigt's averages, an upper bound. Neighbours are counted within 1.32 times the cation's usual distance to its three nearest anions, and their means are over the cations. The mean bond length averages each kind of bond's median. The formation energy is from the elements' crystals and molecules, whose runs had their own cutoff and k-meshes, with no correction. The electrons' responses are plain r²SCAN's. The spectrum is of independent electrons on a finer mesh, with the empty bands raised by HSE06's shift. Tauc's line is fitted where α is 30,000 to 200,000 per cm, and no gap is given where it ends well below the cells' lowest transitions. The index is at 633 nm, from ε∞ in a finite field, with that spectrum's dispersion.", "check_against_measurements": {"summary": "Against measurements on dense films and bulk glasses of oxides and oxynitrides, this method's mean error, and its root-mean-square error in a change, were: density 1% low and 5% (45 cases); Young's modulus 18% low and 21% (29 cases); index 1% high and 3% (34 cases); dielectric constant κ 3% low and 37% (76 cases); Tauc gap 13% low and 23% (31 cases, and 1 with no value). Over amorphous materials of all sorts, they were 1% high and 2% for 50 bond lengths, and 1% high and 13% for 53 coordination numbers. No formation energy or thermal conductivity was compared.", "properties": {"density": {"bar": "met", "least_change_taken_as_resolved": "12%"}, "Young's modulus": {"bar": "missed, with an error in a change of 21% (23% among films), against a bar of 11% and 64% for predicting no change", "least_change_taken_as_resolved": "26%"}, "refractive index": {"bar": "missed, with an error in a change of 4.1% among films, against a bar of 3.5% and 19% for predicting no change", "least_change_taken_as_resolved": "7%"}, "dielectric constant κ": {"bar": "missed, with an error in a change of 37% (45% among films), against a bar of 15% and 90% for predicting no change", "least_change_taken_as_resolved": "45%"}, "Tauc gap": {"bar": "missed, with an error in a change of 23%, against a bar of 9% and 39% for predicting no change", "least_change_taken_as_resolved": "26%"}, "mean bond length": {"bar": "missed, with an error in a change of 2.7% among films, against a bar of 2% and 22% for predicting no change", "least_change_taken_as_resolved": "4%"}, "mean coordination number": {"bar": "missed, with an error in a change of 13% (15% among films), against a bar of 10% and 69% for predicting no change", "least_change_taken_as_resolved": "17%"}}}, "atoms_in_the_cell": {"Al": 10, "N": 42, "O": 18, "Si": 33}, "density_g_per_cm3": 2.97, "youngs_modulus_gpa": 208.566, "mean_coordination": 4.047, "mean_bond_length_angstrom": 1.751, "formation_energy_ev_per_atom": -1.632, "static_dielectric_constant": 8.093, "refractive_index": 1.914, "tauc_gap_ev": 4.519, "bulk_modulus_gpa": 141.098, "shear_modulus_gpa": 83.184, "electronic_dielectric_constant": 3.571, "hse06_gap_between_levels_at_gamma_ev": 3.836, "failures": [], "structure_from_the_learned_potential": {"cubic_cell_side_angstrom": 10.513, "positions_angstrom": {"Al": [[6.156, 8.49, 2.732], [3.643, 4.496, 1.503], [0.282, 4.488, 7.719], [4.878, 2.812, 7.94], [9.873, 3.505, 4.872], [4.969, 9.011, 5.263], [0.021, 5.261, 2.268], [0.641, 1.873, 7.521], [5.477, 2.268, 2.062], [10.187, 0.311, 4.331]], "N": [[7.803, 4.049, 7.166], [3.056, 2.048, 10.448], [9.306, 6.147, 5.723], [7.575, 1.594, 7.71], [2.488, 8.312, 2.448], [1.406, 5.701, 6.752], [4.409, 0.989, 8.286], [10.387, 3.151, 6.509], [10.258, 0.387, 8.082], [3.184, 3.916, 5.249], [7.429, 9.408, 1.613], [3.235, 9.863, 10.409], [4.939, 7.527, 3.984], [3.244, 0.375, 2.491], [6.54, 9.012, 6.338], [5.207, 5.921, 10.136], [0.693, 3.967, 3.546], [8.107, 0.25, 10.193], [9.68, 1.893, 3.598], [1.184, 9.916, 4.212], [2.678, 4.787, 10.505], [4.779, 8.191, 1.445], [9.835, 5.301, 9.113], [5.431, 0.925, 0.67], [3.45, 7.405, 9.42], [10.255, 8.668, 2.114], [7.785, 5.09, 0.033], [6.066, 3.351, 9.281], [3.693, 10.285, 5.503], [7.294, 1.816, 2.202], [6.285, 8.558, 9.477], [10.059, 3.814, 1.236], [8.809, 9.628, 4.275], [8.507, 9.234, 8.293], [5.586, 2.914, 6.271], [7.538, 1.173, 5.151], [0.719, 8.549, 9.614], [7.604, 6.721, 8.002], [8.816, 7.669, 10.466], [4.266, 6.252, 6.325], [2.982, 3.132, 2.446], [3.478, 4.278, 8.172]], "O": [[5.384, 3.937, 1.304], [0.803, 7.244, 4.397], [1.942, 1.759, 4.392], [6.1, 9.771, 3.986], [5.088, 2.271, 3.761], [2.188, 1.424, 6.971], [0.169, 8.22, 6.887], [1.061, 3.166, 8.814], [7.73, 7.581, 3.296], [5.385, 4.775, 4.142], [8.841, 2.812, 9.563], [7.989, 3.446, 4.642], [6.978, 6.157, 5.329], [0.948, 1.532, 1.669], [9.034, 5.52, 3.148], [2.584, 9.468, 7.846], [3.389, 5.786, 2.581], [0.545, 6.47, 1.145]], "Si": [[8.473, 6.287, 9.47], [2.648, 0.301, 4.213], [7.955, 2.015, 3.714], [7.927, 5.651, 6.733], [8.347, 6.358, 4.287], [7.567, 3.065, 8.569], [3.403, 9.479, 1.542], [2.438, 8.783, 9.308], [2.5, 3.424, 9.53], [10.443, 7.821, 0.521], [0.056, 2.701, 2.349], [2.241, 3.321, 3.99], [7.265, 2.524, 6.221], [4.192, 0.797, 9.966], [1.03, 8.497, 3.329], [3.64, 5.669, 9.414], [3.806, 7.278, 2.682], [3.036, 5.108, 6.535], [7.787, 9.049, 10.292], [10.293, 9.164, 8.175], [7.088, 0.616, 1.014], [4.828, 3.397, 4.871], [7.086, 8.38, 7.851], [5.015, 7.635, 10.208], [5.224, 6.134, 5.006], [0.406, 6.861, 5.983], [2.568, 1.75, 1.592], [9.273, 4.172, 10.337], [8.701, 8.918, 2.733], [8.571, 0.488, 8.522], [3.283, 0.288, 7.147], [7.329, 10.013, 5.107], [6.174, 4.559, 10.456]]}}, "structure_relaxed_by_dft": {"cubic_cell_side_angstrom": 10.504, "positions_angstrom": {"Al": [[6.149, 8.487, 2.728], [3.634, 4.487, 1.498], [0.287, 4.491, 7.711], [4.867, 2.815, 7.934], [9.871, 3.48, 4.861], [4.969, 9.009, 5.257], [0.02, 5.254, 2.273], [0.642, 1.878, 7.509], [5.466, 2.276, 2.058], [10.179, 0.309, 4.35]], "N": [[7.781, 4.05, 7.154], [3.048, 2.042, 10.435], [9.291, 6.167, 5.72], [7.573, 1.597, 7.7], [2.484, 8.302, 2.447], [1.408, 5.701, 6.746], [4.407, 0.988, 8.275], [10.374, 3.157, 6.509], [10.245, 0.389, 8.056], [3.182, 3.917, 5.237], [7.42, 9.411, 1.611], [3.234, 9.849, 10.401], [4.931, 7.522, 3.99], [3.237, 0.36, 2.497], [6.535, 9.004, 6.333], [5.203, 5.916, 10.121], [0.691, 3.956, 3.54], [8.111, 0.262, 10.191], [9.668, 1.88, 3.587], [1.183, 9.892, 4.235], [2.673, 4.781, 10.495], [4.776, 8.173, 1.44], [9.837, 5.302, 9.105], [5.425, 0.936, 0.67], [3.444, 7.396, 9.408], [10.245, 8.669, 2.111], [7.784, 5.083, 0.035], [6.054, 3.353, 9.272], [3.693, 10.28, 5.499], [7.29, 1.836, 2.188], [6.272, 8.558, 9.465], [10.069, 3.808, 1.227], [8.804, 9.605, 4.277], [8.499, 9.225, 8.308], [5.576, 2.915, 6.268], [7.538, 1.172, 5.147], [0.717, 8.547, 9.608], [7.597, 6.719, 8.003], [8.808, 7.664, 10.466], [4.276, 6.231, 6.339], [2.99, 3.114, 2.443], [3.469, 4.27, 8.163]], "O": [[5.373, 3.938, 1.302], [0.804, 7.225, 4.387], [1.931, 1.753, 4.381], [6.09, 9.766, 3.979], [5.098, 2.26, 3.757], [2.189, 1.428, 6.964], [0.168, 8.213, 6.88], [1.052, 3.163, 8.808], [7.711, 7.569, 3.283], [5.386, 4.77, 4.133], [8.83, 2.814, 9.557], [7.989, 3.444, 4.638], [6.969, 6.155, 5.328], [0.944, 1.514, 1.655], [9.026, 5.518, 3.142], [2.579, 9.463, 7.838], [3.404, 5.776, 2.58], [0.55, 6.466, 1.153]], "Si": [[8.471, 6.287, 9.467], [2.641, 0.294, 4.214], [7.945, 2.014, 3.705], [7.921, 5.652, 6.737], [8.335, 6.351, 4.281], [7.556, 3.068, 8.56], [3.398, 9.467, 1.54], [2.432, 8.774, 9.298], [2.489, 3.418, 9.525], [10.433, 7.818, 0.526], [0.056, 2.686, 2.339], [2.24, 3.314, 3.982], [7.258, 2.533, 6.209], [4.19, 0.794, 9.956], [1.025, 8.489, 3.329], [3.634, 5.661, 9.403], [3.803, 7.272, 2.683], [3.033, 5.101, 6.529], [7.79, 9.05, 10.266], [10.29, 9.161, 8.169], [7.084, 0.627, 1.011], [4.825, 3.389, 4.865], [7.076, 8.375, 7.849], [5.009, 7.629, 10.193], [5.222, 6.124, 5.006], [0.405, 6.855, 5.975], [2.565, 1.733, 1.587], [9.279, 4.172, 10.326], [8.689, 8.912, 2.728], [8.569, 0.502, 8.521], [3.284, 0.289, 7.138], [7.324, 10.006, 5.1], [6.172, 4.557, 10.448]]}}, "run_times": ["melt and quench on the learned potential PET-MAD-S 1.6, 3 runs (101 atoms): 3,283 to 3,354 s each on 4 vCPUs (Intel Xeon).", "r²SCAN+rVV10 relaxation in VASP, 6 runs (98 to 103 atoms): 198 to 325 s each on 16 vCPUs (AMD EPYC, Intel Xeon).", "r²SCAN response to a field in VASP, 4 runs (98 to 103 atoms): 687 to 1,280 s each on 16 vCPUs (AMD EPYC).", "r²SCAN+rVV10 force constants in VASP, 4 runs (98 to 103 atoms): 409 to 891 s each on 16 vCPUs (AMD EPYC, Intel Xeon).", "r²SCAN+rVV10 elastic constants in VASP, 6 runs (98 to 103 atoms): 616 to 772 s each on 16 vCPUs (AMD EPYC).", "HSE06 levels in VASP, 4 runs (98 to 103 atoms): 83 to 149 s each on 16 vCPUs (AMD EPYC, Intel Xeon).", "r²SCAN optical spectrum in VASP, 4 runs (98 to 103 atoms): 250 to 396 s each on 16 vCPUs (AMD EPYC, Intel Xeon).", "melt and quench on the learned potential PET-MAD-S 1.6 (with VASP's single points, to correct its pressure), 3 runs (98 to 103 atoms): 7,063 to 8,210 s each on 4 vCPUs (AMD EPYC)."]}